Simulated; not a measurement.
{"what": "Decomposition of Ti(N(CH3)2)3Cp in the gas", "formula": "TiC11H23N3", "abbreviations": {"Cp": "cyclopentadienyl, C5H5"}, "about": "The first step by which one uncharged molecule falls into two, in the gas, which competes with atomic layer deposition. Routes of several steps, chains of radicals, reactions between molecules and those on surfaces weren't searched, and any of them can be far faster. The molecule is a precursor, a co-reactant or a possible by-product of a cycle that deposits a conductor, and may never have been made. Formulas show which atoms are joined, and no multiple bonds.", "method": {"program": "The DFT code, in Gaussian basis sets, with all electrons and scalar relativity (X2C), but for the values that are marked as in plane waves.", "search": "The learned potential OrbMol-v2 searched each species' shapes, conformers and spins. It also ranked the breaking of every bond outside a ring, and the usual eliminations, in which an atom or group moves through a ring of up to six to another that then leaves. It sought the saddles of up to six with low products. DFT followed the loss of each ligand from a metal, and what the potential found likeliest of the rest. Retro-ene steps, those that break two bonds of a ring, and most within one alkyl group weren't searched.", "structures": "The lowest few forms of each low spin, and the saddles, were relaxed in PBE0-D3(BJ), which also gave the harmonic vibrations. That used x2c-TZVPPall on C and H, and the energies' basis on other atoms.", "energies": "Single points on those structures, each with a search for lower electronic states, in x2c-TZVPPall (quadruple zeta from K on) with added diffuse functions, and with no counterpoise correction. Open shells are unrestricted, and so is a singlet where that lowers it. Each species has the spin that is lowest in ωB97M-V, which is the main method, and a saddle has the molecule's. ωB97M(2) is a double hybrid, which can fail badly for a partly filled d shell.", "CCSD(T)": "On restricted Hartree–Fock orbitals, in x2c-TZVPPall, plus MP2's change on going to x2c-QZVPPall with added diffuse functions. Hf to Hg instead have cc-pwCVTZ-PP and cc-pwCVQZ-PP, with core potentials. The valence is correlated, with any shells just under it. It isn't extrapolated to a complete basis.", "plane_waves": "Four functionals that are used on metals' surfaces are shown for comparison, and enter no rate. They are PAW single points on the same structures and spins, with 10 Å or more between periodic images, and cutoffs centred on 510 or 570 eV. RPBE has no dispersion, and optB88-vdW is close kin to rev-vdW-DF2, so their agreement shows little.", "thermal_terms": "An ideal gas of rigid rotors with unscaled harmonic vibrations, in one conformer. The entropy of modes under about 100 cm⁻¹ is damped by Grimme's formula. All the methods share these terms, and the spin–orbit shift.", "charges_and_bond_orders": "Intrinsic charges come from the DFT code's own form of intrinsic atomic orbitals, and bond orders are Wiberg–Mayer indices in similar orbitals.", "rates": "A channel with a saddle has transition-state theory's rate, with no tunnelling. One without is a rough ceiling, as no path was calculated: the equilibrium constant, times the rate at which its products would rejoin at every collision of hard spheres 5 Å across. That ceiling and kT/h cap every channel. A barrier to rejoining, a change of spin or the need to line up can make the real rate lower by powers of ten. Each is then slowed to 100 Pa of N2 by Lindemann and Hinshelwood's formula, with strong collisions and harmonic states. They're forward rates alone, and an error of 10 kJ/mol changes one 8-fold at 300 °C. The shared entropies' error can be tenfold too, and isn't in the spread."}, "check_against_measurements": "A check on 9 measured activation energies (of β-hydride elimination from alkyls of B, Al and Ga, and of the decay of SiH4, Si2H6 and GeH4) missed its marks, as only 5 gave a saddle in PBE0. With ωB97M-V added for such saddles, 9 of the same cases give one, and ωB97M-V is off by a mean of 10 kJ/mol (6.3%), and most on Si2H6, whose saddle lies under its products. Its changes between like molecules are 83% off, and too few are clear for a verdict. On 30 measured transition metals' bond enthalpies (nearly all to F, Cl or methyl, and none of them to Zr or Hf), ωB97M-V is off by a mean of 18 kJ/mol (4.8%), and passes the marks that were set beforehand. Those had too few cases like this molecule's fastest channel to check it. Against 5 measured rates of silanes' and aluminium alkyls' eliminations at high pressure, the rates were off by a mean factor of 18.1 in ωB97M-V, 19.8 in PBE0-D3(BJ) and 86.0 in r²SCAN-D4. As free-energy barriers, in ωB97M-V, 8 differences between them of over 0.2 eV (0.68 on average) were 29% off, and 100% had the right sign. So ωB97M-V missed our pass mark (tenfold, with differences under 50% off and 85% right in sign). No transition metal's rate was checked, nor the slowing at low pressure.", "searched": {"starts_of_the_molecule": 36, "channels_ranked_by_the_learned_potential": 12, "saddles_sought": 4, "saddles_that_it_found": 4}, "doubts": ["Some of these results are doubtful; see the notes after them."], "channels": [{"reaction": "Ti(N(CH3)2)3Cp → Ti(CH3NCH2)(N(CH3)2)Cp + HN(CH3)2", "how": "H moves from C to N through a ring of 5 atoms, and the bond between that N and Ti breaks", "products_less_the_molecule": {"enthalpy_at_298_K_kJ_per_mol": {"ωB97M-V": 145.6, "PBE0-D3(BJ)": 150.9, "r²SCAN-D4": 162.7, "ωB97M(2)": 158.3, "CCSD(T)": 160.8}, "agreement": "They agree on its sign, and span 17 kJ/mol, or 12% of ωB97M-V's.", "the_same_in_plane_waves": {"rev-vdW-DF2": 159.6, "r²SCAN+rVV10": 165.0, "optB88-vdW": 168.5, "RPBE": 97.6}, "PBE0-D3(BJ)_entropy_at_298_K_and_1_bar_J_per_mol_K": 173}, "saddle": {"notes": "It's the lowest of 32 tries with the learned potential, refined in PBE0-D3(BJ). Only the potential's own saddle, which lies close by, was followed downhill to both sides. In ωB97M-V's enthalpy it lies below the separate products.", "over_the_molecule": {"enthalpy_at_298_K_kJ_per_mol": {"ωB97M-V": 121.8, "PBE0-D3(BJ)": 108.3, "r²SCAN-D4": 109.5, "ωB97M(2)": 117.8, "CCSD(T)": 120.0}, "agreement": "They agree on its sign, and span 14 kJ/mol, or 11% of ωB97M-V's.", "the_same_in_plane_waves": {"rev-vdW-DF2": 102.7, "r²SCAN+rVV10": 108.9, "optB88-vdW": 111.0, "RPBE": 111.4}, "PBE0-D3(BJ)_entropy_at_298_K_and_1_bar_J_per_mol_K": -24}, "in_PBE0-D3(BJ)": {"imaginary_wavenumber_cm⁻¹": 1425, "breaking": [{"bond": "C–H", "length_Å": 1.446, "PBE0_order": 0.4}, {"bond": "Ti–N", "length_Å": 2.131, "PBE0_order": 0.5}], "forming": [{"bond": "N–H", "length_Å": 1.307, "PBE0_order": 0.41}], "atoms_Å": "Ti 0.000 0.000 0.000; C 0.150 1.713 2.590; H 0.950 1.201 3.148; H 0.618 2.424 1.909; H -0.440 2.283 3.322; N -0.679 0.794 1.857; C -1.550 0.025 2.705; H -0.998 -0.638 3.386; H -2.184 0.673 3.327; H -2.210 -0.604 2.100; C -2.059 0.825 -0.434; H -2.196 1.730 -1.036; H -3.007 0.548 0.050; H -1.378 1.130 0.806; N -1.444 -0.272 -1.106; C -2.170 -1.091 -2.020; H -1.566 -1.942 -2.340; H -2.460 -0.526 -2.916; H -3.095 -1.473 -1.566; C 2.207 2.005 -0.264; H 2.543 1.484 0.632; H 2.972 1.872 -1.045; H 2.179 3.078 -0.028; N 0.915 1.540 -0.696; C 0.494 2.274 -1.864; H 1.226 2.175 -2.680; H 0.401 3.348 -1.648; H -0.464 1.914 -2.232; C 0.711 -1.892 1.310; H 0.299 -2.053 2.293; C 0.184 -2.382 0.105; H -0.714 -2.971 -0.004; C 1.006 -1.919 -0.946; H 0.857 -2.102 -1.999; C 2.059 -1.172 -0.380; H 2.844 -0.675 -0.928; C 1.873 -1.143 1.011; H 2.495 -0.633 1.730"}}, "forward_rate_at_300_°C": {"log10_per_s_in_100_Pa_of_N2": {"ωB97M-V": 0.9, "PBE0-D3(BJ)": 2.1, "r²SCAN-D4": 2.0, "ωB97M(2)": 1.2, "CCSD(T)": 1.0}, "in_ωB97M-V": {"at_high_pressure": {"log10_per_s": 0.9, "Arrhenius_energy_kJ_per_mol": 128, "log10_of_the_prefactor_per_s": 12.6}, "log10_of_the_share_of_10_Pa_of_this_reactant_that_this_step_alone_would_split_at_equilibrium": -0.2}}}, {"reaction": "Ti(N(CH3)2)3Cp → Ti(N(CH3)2)2Cp + N(CH3)2", "how": "a ligand leaves the metal", "products_less_the_molecule": {"enthalpy_at_298_K_kJ_per_mol": {"ωB97M-V": 254.1, "PBE0-D3(BJ)": 256.2, "r²SCAN-D4": 270.5, "ωB97M(2)": 290.5, "CCSD(T)": 296.7}, "agreement": "They agree on its sign, and span 43 kJ/mol, or 17% of ωB97M-V's.", "the_same_in_plane_waves": {"rev-vdW-DF2": 292.7, "r²SCAN+rVV10": 272.4, "optB88-vdW": 294.8, "RPBE": 218.8}, "PBE0-D3(BJ)_entropy_at_298_K_and_1_bar_J_per_mol_K": 202}, "ceiling_on_the_forward_rate_at_300_°C": {"log10_per_s_in_100_Pa_of_N2": {"ωB97M-V": -2.9, "PBE0-D3(BJ)": -3.1, "r²SCAN-D4": -4.4, "ωB97M(2)": -6.2, "CCSD(T)": -6.8}, "in_ωB97M-V": {"at_high_pressure": {"log10_per_s": -2.9, "Arrhenius_energy_kJ_per_mol": 250, "log10_of_the_prefactor_per_s": 19.9}, "log10_of_the_share_of_10_Pa_of_this_reactant_that_this_step_alone_would_split_at_equilibrium": -4.3}}}, {"reaction": "Ti(N(CH3)2)3Cp → Ti(N(CH3)2)3 + Cp", "how": "a ligand leaves the metal", "products_less_the_molecule": {"enthalpy_at_298_K_kJ_per_mol": {"ωB97M-V": 323.7, "PBE0-D3(BJ)": 323.5, "r²SCAN-D4": 332.7, "ωB97M(2)": 364.1, "CCSD(T)": 363.6}, "agreement": "They agree on its sign, and span 41 kJ/mol, or 13% of ωB97M-V's.", "the_same_in_plane_waves": {"rev-vdW-DF2": 341.8, "r²SCAN+rVV10": 340.0, "optB88-vdW": 340.3, "RPBE": 249.7}, "PBE0-D3(BJ)_entropy_at_298_K_and_1_bar_J_per_mol_K": 216}, "ceiling_on_the_forward_rate_at_300_°C": {"log10_per_s_in_100_Pa_of_N2": {"ωB97M-V": -8.6, "PBE0-D3(BJ)": -8.6, "r²SCAN-D4": -9.5, "ωB97M(2)": -12.3, "CCSD(T)": -12.3}, "in_ωB97M-V": {"at_high_pressure": {"log10_per_s": -8.6, "Arrhenius_energy_kJ_per_mol": 318, "log10_of_the_prefactor_per_s": 20.4}, "log10_of_the_share_of_10_Pa_of_this_reactant_that_this_step_alone_would_split_at_equilibrium": -7.2}}}], "these_channels_together": {"conditions": "10 Pa of the vapour in 100 Pa of N2. In ωB97M-V at 300 °C the fastest is Ti(N(CH3)2)3Cp → Ti(CH3NCH2)(N(CH3)2)Cp + HN(CH3)2, which has the rate of its saddle. It's for single molecules, with no oligomer counted.", "fastest_of_them_at_300_°C": "the same in every method", "log10_of_the_forward_rate_per_s": {"100 °C": {"ωB97M-V": -5.3, "PBE0-D3(BJ)": -3.5, "r²SCAN-D4": -3.8, "ωB97M(2)": -4.8, "CCSD(T)": -5.1}, "200 °C": {"ωB97M-V": -1.6, "PBE0-D3(BJ)": -0.1, "r²SCAN-D4": -0.2, "ωB97M(2)": -1.1, "CCSD(T)": -1.4}, "300 °C": {"ωB97M-V": 0.9, "PBE0-D3(BJ)": 2.1, "r²SCAN-D4": 2.0, "ωB97M(2)": 1.2, "CCSD(T)": 1.0}, "400 °C": {"ωB97M-V": 2.6, "PBE0-D3(BJ)": 3.7, "r²SCAN-D4": 3.6, "ωB97M(2)": 2.9, "CCSD(T)": 2.8}}, "spread_across_methods_in_powers_of_ten": {"100 °C": 1.9, "200 °C": 1.5, "300 °C": 1.2, "400 °C": 1.0}, "°C_at_which_the_forward_rate_reaches_0.01_per_s": {"ωB97M-V": 185, "PBE0-D3(BJ)": 140, "r²SCAN-D4": 140, "ωB97M(2)": 170, "CCSD(T)": 180}, "°C_at_which_Ti(N(CH3)2)3Cp → Ti(CH3NCH2)(N(CH3)2)Cp + HN(CH3)2_alone_would_split_1%_of_10_Pa_of_its_reactant_at_equilibrium": {"ωB97M-V": 170, "PBE0-D3(BJ)": 185, "r²SCAN-D4": 220, "ωB97M(2)": 210, "CCSD(T)": 215}}, "species": [{"species": "Ti(N(CH3)2)3Cp", "spin_in_ωB97M-V": "singlet", "in_PBE0-D3(BJ)": {"ligands": [{"ligand": "N(CH3)2", "count": 3, "distances_Å": {"Ti–N": [1.913]}, "summed_bond_order": 1.0, "intrinsic_charge_e": -0.28}, {"ligand": "Cp", "count": 1, "distances_Å": {"Ti–C": [2.401, 2.415, 2.42, 2.423, 2.427]}, "summed_bond_order": 0.98, "intrinsic_charge_e": -0.42}], "centre's_charge_e": {"intrinsic": 1.3, "Bader": 2.04}, "dipole_moment_D": 0.32, "highest_filled_level_eV": -5.57, "orbital_gap_eV": 4.8, "zero_point_energy_kJ_per_mol": 867.4, "entropy_at_298_K_J_per_mol_K": 587, "atoms_Å": "Ti 0.000 0.000 0.000; C -0.304 2.132 2.080; H 0.269 2.091 3.019; H 0.294 2.665 1.343; H -1.209 2.723 2.284; N -0.639 0.812 1.610; C -1.427 0.107 2.586; H -0.885 -0.027 3.535; H -2.349 0.657 2.820; H -1.723 -0.879 2.224; C -2.929 0.343 -0.643; H -3.372 1.134 -1.269; H -3.598 -0.529 -0.719; H -2.935 0.689 0.389; N -1.592 0.034 -1.070; C -1.565 -0.365 -2.452; H -0.541 -0.505 -2.804; H -2.025 0.403 -3.091; H -2.117 -1.302 -2.629; C 2.461 1.606 -0.943; H 3.037 0.792 -0.513; H 2.749 1.706 -2.001; H 2.774 2.535 -0.443; N 1.043 1.397 -0.805; C 0.340 2.506 -1.416; H 0.594 2.599 -2.482; H 0.617 3.458 -0.939; H -0.737 2.384 -1.329; C 0.913 -1.744 1.407; H 0.812 -1.646 2.476; C -0.016 -2.340 0.536; H -0.957 -2.792 0.814; C 0.486 -2.233 -0.779; H -0.004 -2.588 -1.672; C 1.716 -1.558 -0.721; H 2.336 -1.296 -1.564; C 1.978 -1.249 0.633; H 2.838 -0.723 1.016"}}, {"species": "Ti(N(CH3)2)2Cp", "spin_in_ωB97M-V": "doublet", "spins_relaxed_in_DFT": ["doublet"], "in_PBE0-D3(BJ)": {"ligands": [{"ligand": "N(CH3)2", "count": 1, "distances_Å": {"Ti–N": [1.935]}, "summed_bond_order": 0.93, "intrinsic_charge_e": -0.36}, {"ligand": "N(CH3)2", "count": 1, "distances_Å": {"Ti–N": [1.905]}, "summed_bond_order": 0.92, "intrinsic_charge_e": -0.34}, {"ligand": "Cp", "count": 1, "distances_Å": {"Ti–C": [2.346, 2.357, 2.373, 2.374, 2.397]}, "summed_bond_order": 1.05, "intrinsic_charge_e": -0.45}], "centre's_charge_e": {"intrinsic": 1.16, "Bader": 1.72}, "atoms_Å": "Ti 0.000 0.000 0.000; C 0.791 -2.657 -0.913; H 1.729 -2.184 -0.617; H 0.882 -2.970 -1.964; H 0.685 -3.573 -0.313; N -0.332 -1.768 -0.714; C -1.556 -2.442 -1.059; H -1.704 -3.346 -0.450; H -1.554 -2.765 -2.111; H -2.420 -1.795 -0.914; C 2.380 0.381 -1.090; H 3.221 -0.324 -1.171; H 1.616 0.023 -1.806; H 2.721 1.359 -1.459; N 1.835 0.451 0.243; C 2.721 1.044 1.196; H 3.642 0.455 1.319; H 3.028 2.060 0.901; H 2.238 1.106 2.172; C -1.129 0.849 1.874; H -0.799 0.587 2.867; C -0.696 1.957 1.114; H 0.054 2.673 1.410; C -1.372 1.933 -0.126; H -1.256 2.646 -0.928; C -2.246 0.826 -0.120; H -2.895 0.533 -0.931; C -2.093 0.153 1.107; H -2.602 -0.750 1.405"}}, {"species": "N(CH3)2", "spin_in_ωB97M-V": "doublet", "in_PBE0-D3(BJ)": {"bond_lengths_Å": {"C–H": [1.09, 1.1], "C–N": [1.43]}, "atoms_Å": "C 0.000 0.000 0.000; H 0.303 0.885 -0.580; H 0.842 -0.690 0.051; H -0.813 -0.475 -0.570; N -0.434 0.366 1.310; C -1.540 1.269 1.267; H -2.394 0.826 0.733; H -1.858 1.538 2.274; H -1.280 2.189 0.720"}}, {"species": "Ti(N(CH3)2)3", "spin_in_ωB97M-V": "doublet", "spins_relaxed_in_DFT": ["doublet"], "in_PBE0-D3(BJ)": {"ligands": [{"ligand": "N(CH3)2", "count": 3, "distances_Å": {"Ti–N": [1.913]}, "summed_bond_order": 0.94, "intrinsic_charge_e": -0.37}], "centre's_charge_e": {"intrinsic": 1.12, "Bader": 1.73}, "atoms_Å": "Ti 0.000 0.000 0.000; C -2.860 -0.325 0.716; H -3.443 -1.241 0.546; H -2.934 0.277 -0.193; H -3.354 0.230 1.528; N -1.487 -0.624 1.028; C -1.363 -1.451 2.200; H -1.856 -2.426 2.069; H -1.816 -0.972 3.080; H -0.314 -1.638 2.440; C 1.824 -2.281 0.527; H 2.449 -2.361 1.430; H 0.854 -2.730 0.752; H 2.295 -2.900 -0.250; N 1.677 -0.915 0.096; C 2.939 -0.314 -0.251; H 2.809 0.730 -0.545; H 3.429 -0.840 -1.084; H 3.637 -0.327 0.599; C -1.213 2.538 -0.948; H -0.778 3.536 -0.792; H -1.875 2.605 -1.824; H -1.834 2.318 -0.076; N -0.191 1.538 -1.121; C 0.668 1.829 -2.239; H 1.203 2.782 -2.109; H 1.415 1.043 -2.374; H 0.099 1.900 -3.177"}}, {"species": "Cp", "spin_in_ωB97M-V": "doublet", "in_PBE0-D3(BJ)": {"bond_lengths_Å": {"C–H": [1.08], "C–C": [1.36, 1.37, 1.42, 1.44, 1.47]}, "atoms_Å": "C 0.000 0.000 0.000; H 0.212 0.166 -1.048; C 0.111 0.969 1.029; H 0.420 1.994 0.902; C -0.247 0.355 2.200; H -0.275 0.806 3.182; C -0.596 -1.044 1.906; H -0.916 -1.769 2.640; C -0.442 -1.245 0.572; H -0.614 -2.160 0.027"}}, {"species": "Ti(CH3NCH2)(N(CH3)2)Cp", "spin_in_ωB97M-V": "singlet", "spins_relaxed_in_DFT": ["singlet", "triplet"], "in_PBE0-D3(BJ)": {"ligands": [{"ligand": "CH3NCH2", "count": 1, "distances_Å": {"Ti–C": [2.059], "Ti–N": [1.853]}, "summed_bond_order": 1.79, "intrinsic_charge_e": -0.52}, {"ligand": "N(CH3)2", "count": 1, "distances_Å": {"Ti–N": [1.914]}, "summed_bond_order": 0.97, "intrinsic_charge_e": -0.31}, {"ligand": "Cp", "count": 1, "distances_Å": {"Ti–C": [2.357, 2.371, 2.38, 2.382, 2.384]}, "summed_bond_order": 1.0, "intrinsic_charge_e": -0.43}], "centre's_charge_e": {"intrinsic": 1.26, "Bader": 1.89}, "atoms_Å": "Ti 0.000 0.000 0.000; C -0.832 1.835 -0.426; H -1.251 2.010 -1.420; H -1.307 2.447 0.347; N 0.582 1.728 -0.332; C 1.377 2.794 0.197; H 1.515 3.589 -0.544; H 2.366 2.431 0.486; H 0.904 3.251 1.078; C 0.394 -0.436 -2.883; H 1.233 -0.994 -3.323; H -0.427 -0.457 -3.614; H 0.705 0.599 -2.747; N -0.021 -1.015 -1.623; C -0.440 -2.381 -1.815; H 0.374 -2.997 -2.226; H -1.277 -2.443 -2.525; H -0.765 -2.835 -0.880; C 1.045 -0.703 2.022; H 2.120 -0.658 2.110; C 0.144 0.328 2.353; H 0.408 1.303 2.730; C -1.160 -0.120 2.048; H -2.070 0.443 2.178; C -1.061 -1.443 1.553; H -1.886 -2.057 1.224; C 0.300 -1.801 1.533; H 0.709 -2.737 1.185"}}, {"species": "HN(CH3)2", "spin_in_ωB97M-V": "singlet", "in_PBE0-D3(BJ)": {"bond_lengths_Å": {"C–H": [1.09, 1.1], "C–N": [1.45], "N–H": [1.01]}, "atoms_Å": "C 0.000 0.000 0.000; H -0.868 -0.658 0.091; H -0.229 0.743 -0.765; H 0.844 -0.614 -0.354; N 0.241 0.653 1.266; H 0.952 1.363 1.157; C 0.626 -0.271 2.308; H 1.496 -0.897 2.051; H -0.209 -0.944 2.522; H 0.853 0.274 3.225"}}], "relaxed_again_in_plane_waves": {"method": "From the same search, relaxed in rev-vdW-DF2 with the spin held, and with vibrations by finite differences. Its entropy is harmonic, at 1 bar, with softer modes raised to 50 cm⁻¹.", "species": [{"species": "Ti(N(CH3)2)3Cp", "in_rev-vdW-DF2": {"spin": "singlet", "entropy_at_298_K_J_per_mol_K": 608, "wavenumbers_cm⁻¹_(imaginary_as_negative)": "31 34 58 72 84 96 119 126 144 182 192 195 197 207 214 229 232 236 243 251 284 326 336 339 367 379 394 545 553 558 602 604 769 779 782 834 835 875 878 947 948 960 1006 1014 1030 1034 1037 1054 1056 1057 1059 1061 1106 1106 1108 1126 1129 1140 1144 1222 1225 1226 1251 1363 1367 1378 1379 1381 1403 1404 1407 1420 1424 1427 1429 1431 1434 1436 1437 1438 1441 1442 1453 1454 1454 2835 2841 2842 2846 2848 2854 2862 2873 2874 2876 2880 2881 2994 3005 3032 3036 3037 3051 3124 3128 3140 3148 3155"}}]}, "notes_on_the_results": {"doubts": ["ωB97M-V's energy of Ti(N(CH3)2)3Cp → Ti(N(CH3)2)2Cp + N(CH3)2 is 43 kJ/mol below CCSD(T)'s 309 (both electronic), so the main value is unsure.", "ωB97M-V's energy of Ti(N(CH3)2)3Cp → Ti(N(CH3)2)3 + Cp is 40 kJ/mol below CCSD(T)'s 379 (both electronic), so the main value is unsure."]}, "run_times": ["search over shapes, conformers and spins, with the learned potential OrbMol-v2, 4 runs (28 to 38 atoms): 136 to 568 s each on 16 vCPUs (AMD EPYC, Intel Xeon).", "rev-vdW-DF2 relaxations and vibrations in plane waves, in the DFT code (38 atoms): 1,944 s on 16 vCPUs (AMD EPYC).", "single points in four functionals in plane waves, in the DFT code, 6 runs (28 to 38 atoms): 101 to 355 s each on 16 vCPUs (AMD EPYC, Intel Xeon).", "PBE0-D3(BJ) relaxations and vibrations, in the DFT code, 4 runs (28 to 38 atoms): 254 to 451 s each on 16 vCPUs (AMD EPYC).", "single points in four functionals, with PBE0's charges and bond orders, in the DFT code, 5 runs (28 to 38 atoms): 223 to 299 s each on 16 vCPUs (AMD EPYC).", "survey of the ways to fall apart, with the learned potential OrbMol-v2 (38 atoms): 102 s on 16 vCPUs (AMD EPYC).", "CCSD(T) in a triple-zeta basis, and MP2 in a quadruple-zeta one, in the DFT code, 5 runs (28 to 38 atoms): 50 to 185 s each on one H200.", "search over shapes, conformers and spins, with the learned potential OrbMol-v2, 3 runs (9 to 10 atoms): 13 to 23 s each on 4 vCPUs (AMD EPYC, Intel Xeon).", "PBE0-D3(BJ) relaxations and vibrations, in the DFT code, 3 runs (9 to 10 atoms): 13 to 33 s each on 4 vCPUs (AMD EPYC).", "single points in four functionals, with PBE0's charges and bond orders, in the DFT code, 3 runs (9 to 10 atoms): 17 to 36 s each on 4 vCPUs (AMD EPYC).", "CCSD(T) in a triple-zeta basis, and MP2 in a quadruple-zeta one, in the DFT code, 3 runs (9 to 10 atoms): 8 to 84 s each on 8 vCPUs (AMD EPYC).", "single points in four functionals in plane waves, in the DFT code, 3 runs (9 to 10 atoms): 61 to 75 s each on 8 vCPUs (AMD EPYC).", "search for a saddle point, with the learned potential OrbMol-v2, 4 runs (38 atoms): 826 to 1,335 s each on 16 vCPUs (AMD EPYC, Intel Xeon).", "PBE0-D3(BJ) saddle search and vibrations, in the DFT code (38 atoms): 251 s on 16 vCPUs (AMD EPYC)."]}